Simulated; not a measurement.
{"series": "Exchange of NMe2 in Mo(NtBu)2(NMe2)2 with a co-reactant, in the gas", "what_changes": "the co-reactant", "about": "These values are gathered from the members' own records, and the series may have further members that aren't given here. A pair of members is compared in the methods that have both. The methods disagree on it if two put it in opposite orders, each by more than any stated margin, and it's otherwise too close to tell if one is within that margin. Signs are counted likewise. A percentage is null where the mean size is within the margin. Agreement between methods doesn't show that they're right.", "quantities": [{"quantity": "the reaction's enthalpy at 298 K, in kJ/mol", "methods_and_checks": ["Single points, in Gaussian bases, on PBE0-D3(BJ) structures, with shared vibrational and spin–orbit terms. CCSD(T) is in a triple-zeta basis, with MP2's correction to quadruple zeta. A member may never have been made. The check that follows covers only the members that are marked as within it. On 30 measured exchange enthalpies (nearly all the mean, per ligand, of replacing all of a centre's halides, methyls or hydrides with HF or water), ωB97M-V is off by a mean of 5 kJ/mol (11%), and passes the marks that were set beforehand."], "members": [{"member": "H2, which leaves H on the centre and gives H–NMe2", "ωB97M-V": 38.8, "PBE0-D3(BJ)": 46.8, "r²SCAN-D4": 56.4, "ωB97M(2)": 47.5}, {"member": "SiH4, which leaves H on the centre and gives SiH3–NMe2", "ωB97M-V": 5.1, "PBE0-D3(BJ)": 17.2, "r²SCAN-D4": 21.4, "ωB97M(2)": 14.0}, {"member": "HF, which leaves F on the centre and gives H–NMe2", "ωB97M-V": -62.2, "PBE0-D3(BJ)": -55.3, "r²SCAN-D4": -65.6, "ωB97M(2)": -55.3}, {"member": "NH3, which leaves NH2 on the centre and gives H–NMe2", "ωB97M-V": 12.2, "PBE0-D3(BJ)": 15.9, "r²SCAN-D4": 16.1, "ωB97M(2)": 18.0}, {"member": "H2O, which leaves OH on the centre and gives H–NMe2", "ωB97M-V": -18.5, "PBE0-D3(BJ)": -13.3, "r²SCAN-D4": -19.5, "ωB97M(2)": -13.4}], "agreement": {"margin": 4.0, "all methods": {"on_each_member's_sign": {"agree": 5, "disagree": 0}, "on_each_pair's_order": {"agree": 9, "disagree": 1}}, "PBE0-D3(BJ) against ωB97M-V": {"on_each_member's_sign": {"agree": 5, "disagree": 0}, "on_each_pair's_order": {"agree": 9, "disagree": 0, "too_close_to_tell": 1}, "mean_difference": 7.18, "mean_absolute_difference_as_percent_of_the_mean_size": 26.2, "mean_absolute_difference_in_changes_between_members_as_percent_of_their_mean_size": 8.4}, "r²SCAN-D4 against ωB97M-V": {"on_each_member's_sign": {"agree": 5, "disagree": 0}, "on_each_pair's_order": {"agree": 9, "disagree": 1}, "mean_difference": 6.68, "mean_absolute_difference_as_percent_of_the_mean_size": 30.8, "mean_absolute_difference_in_changes_between_members_as_percent_of_their_mean_size": 25.5}, "ωB97M(2) against ωB97M-V": {"on_each_member's_sign": {"agree": 5, "disagree": 0}, "on_each_pair's_order": {"agree": 9, "disagree": 0, "too_close_to_tell": 1}, "mean_difference": 7.08, "mean_absolute_difference_as_percent_of_the_mean_size": 25.9, "mean_absolute_difference_in_changes_between_members_as_percent_of_their_mean_size": 4.5}}}, {"quantity": "the saddle point's enthalpy over the separate reactants at 298 K, in kJ/mol", "methods_and_checks": ["Single points, in Gaussian bases, on PBE0-D3(BJ) structures, with shared vibrational and spin–orbit terms. CCSD(T) is in a triple-zeta basis, with MP2's correction to quadruple zeta. A member may never have been made. The check that follows covers only the members that are marked as within it. A check on 9 measured activation energies (of β-hydride elimination from alkyls of B, Al and Ga, and of the decay of SiH4, Si2H6 and GeH4) missed its marks, as only 5 gave a saddle in PBE0. With ωB97M-V added for such saddles, 9 of the same cases give one, and ωB97M-V is off by a mean of 10 kJ/mol (6.3%), and most on Si2H6, whose saddle lies under its products. Its changes between like molecules are 83% off, and too few are clear for a verdict. Any complex of the two reactants isn't calculated here. Where a Lewis acid meets a base such as NH3 or H2O, the barrier from their complex can be higher by 100 kJ/mol or more."], "members": [{"member": "H2, which leaves H on the centre and gives H–NMe2", "ωB97M-V": 123.2, "PBE0-D3(BJ)": 110.2, "r²SCAN-D4": 113.1, "ωB97M(2)": 119.3}, {"member": "SiH4, which leaves H on the centre and gives SiH3–NMe2", "note": "PBE0-D3(BJ) gave no saddle here that could be followed down to both sides, so for this barrier the structures and vibrations of the saddle and the reactants are ωB97M-V's. ", "ωB97M-V": 41.7, "PBE0-D3(BJ)": 34.2, "r²SCAN-D4": 39.2, "ωB97M(2)": 37.1}, {"member": "HF, which leaves F on the centre and gives H–NMe2", "note": "The saddle lies below the separate reactants, which first bind to each other.", "ωB97M-V": -24.6, "PBE0-D3(BJ)": -25.6, "r²SCAN-D4": -37.9, "ωB97M(2)": -27.3}, {"member": "NH3, which leaves NH2 on the centre and gives H–NMe2", "ωB97M-V": 50.2, "PBE0-D3(BJ)": 40.3, "r²SCAN-D4": 37.8, "ωB97M(2)": 45.1}, {"member": "H2O, which leaves OH on the centre and gives H–NMe2", "ωB97M-V": 10.9, "PBE0-D3(BJ)": 9.3, "r²SCAN-D4": 3.0, "ωB97M(2)": 6.6}], "agreement": {"margin": 4.0, "all methods": {"on_each_member's_sign": {"agree": 4, "disagree": 0, "too_close_to_tell": 1}, "on_each_pair's_order": {"agree": 9, "disagree": 0, "too_close_to_tell": 1}}, "PBE0-D3(BJ) against ωB97M-V": {"on_each_member's_sign": {"agree": 5, "disagree": 0}, "on_each_pair's_order": {"agree": 10, "disagree": 0}, "mean_difference": -6.6, "mean_absolute_difference_as_percent_of_the_mean_size": 13.2, "mean_absolute_difference_in_changes_between_members_as_percent_of_their_mean_size": 9.6}, "r²SCAN-D4 against ωB97M-V": {"on_each_member's_sign": {"agree": 4, "disagree": 0, "too_close_to_tell": 1}, "on_each_pair's_order": {"agree": 9, "disagree": 0, "too_close_to_tell": 1}, "mean_difference": -9.24, "mean_absolute_difference_as_percent_of_the_mean_size": 18.4, "mean_absolute_difference_in_changes_between_members_as_percent_of_their_mean_size": 7.8}, "ωB97M(2) against ωB97M-V": {"on_each_member's_sign": {"agree": 5, "disagree": 0}, "on_each_pair's_order": {"agree": 10, "disagree": 0}, "mean_difference": -4.12, "mean_absolute_difference_as_percent_of_the_mean_size": 8.2, "mean_absolute_difference_in_changes_between_members_as_percent_of_their_mean_size": 1.6}}}]}